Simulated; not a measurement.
{"formula": "C6H6N4Ni", "space_group": "Pbcn", "property": "one free layer's structure and bands, and the energy to peel it off the crystal", "method": {"name": "r²SCAN+rVV10, with HSE06 for the gap that is marked so", "program": "dft", "known_error": "In our tests its exfoliation energies lay within the wide scatter of measurements for three crystals and 35% under the one measurement for a fourth, the gaps of 11 monolayers were on average a fifth narrower than tunnelling spectra give on a substrate (which itself narrows them), and the ionisation energies of three dichalcogenides were within 0.15 eV of the usual values on a substrate, so that with the narrow gaps their affinities came out 0.4 to 0.6 eV too large, while wide-gap BN's ionisation energy was 1.5 eV too small. Those tests were all without HSE06."}, "notes": ["The layer's values leave out spin–orbit coupling.", "The shortest contact between the crystal's layers is H–H.", "The layer was relaxed with about 14 Å of vacuum between its images, keeping its symmetry, and wasn't tested for distortions or unstable vibrations. Its cell is converged to about 0.3% by its stress, with any steps made between relaxations in fixed cells.", "The space group and the ground state are the bulk crystal's, as are the sizes of the errors in the later notes, though their warnings about the method hold for the layer too.", "The remaining notes are on the crystal's structure and ground state.", "The gap in r²SCAN+rVV10 is typically 20 to 30% too narrow, by our tests."], "caution": "Some of these results are doubtful; see the notes after them.", "values": {"exfoliation_energy_meV_per_Å2": 15.4, "exfoliation_energy_meV_per_atom": 29, "layer_band_gap_eV": 2.23, "layer_gap_is_direct": true, "layer_valence_top_at": "Γ", "layer_conduction_bottom_at": "Γ", "layer_band_gap_hse06_eV": 4.34, "layer_ionisation_energy_eV": 4.73, "layer_electron_affinity_eV": 2.5, "layer_magnetic_order": "none", "layer_thickness_between_outermost_nuclei_Å": 4.87, "layer_strain_when_freed_percent": {"least": 0.1, "greatest": 1.7}, "layer_spacing_in_the_crystal_Å": 5.13, "shortest_contact_between_layers_Å": 2.18}, "structure": {"free_layer": {"layer_group_in_its_standard_setting": "pb2n", "cell": {"a": 7.434, "b": 8.723, "gamma": 90.0}, "columns": ["element", "x", "y", "height_Å"], "atoms": [["Ni", 0.0, 0.0205, 0.0], ["Ni", 0.5, 0.5205, 0.0], ["C", 0.6127, 0.766, -1.742], ["C", 0.8873, 0.266, -1.742], ["C", 0.7302, 0.8866, -1.741], ["C", 0.7698, 0.3866, -1.741], ["C", 0.7149, 0.245, -0.006], ["C", 0.7851, 0.745, -0.006], ["C", 0.2149, 0.745, 0.006], ["C", 0.2851, 0.245, 0.006], ["C", 0.2302, 0.3866, 1.741], ["C", 0.2698, 0.8866, 1.741], ["C", 0.1127, 0.266, 1.742], ["C", 0.3873, 0.766, 1.742], ["N", 0.6485, 0.6774, -0.641], ["N", 0.8515, 0.1774, -0.641], ["N", 0.661, 0.373, -0.636], ["N", 0.839, 0.873, -0.636], ["N", 0.161, 0.873, 0.636], ["N", 0.339, 0.373, 0.636], ["N", 0.1485, 0.1774, 0.641], ["N", 0.3515, 0.6774, 0.641], ["H", 0.5065, 0.7378, -2.433], ["H", 0.9935, 0.2378, -2.433], ["H", 0.7429, 0.9809, -2.428], ["H", 0.7571, 0.4809, -2.428], ["H", 0.155, 0.7024, -0.902], ["H", 0.345, 0.2024, -0.902], ["H", 0.655, 0.2024, 0.902], ["H", 0.845, 0.7024, 0.902], ["H", 0.2429, 0.4809, 2.428], ["H", 0.2571, 0.9809, 2.428], ["H", 0.0065, 0.2378, 2.433], ["H", 0.4935, 0.7378, 2.433]], "relaxed_in": "r²SCAN+rVV10"}, "bulk_crystal": {"cell": {"a": 7.31, "b": 8.716, "c": 10.264}, "sites": [["Ni", "4c", 0, 0.0659, 0.25], ["C", "8d", 0.1076, 0.3118, 0.4247], ["C", "8d", 0.2148, 0.2098, 0.7568], ["C", "8d", 0.2286, 0.4321, 0.4256], ["N", "8d", 0.1456, 0.223, 0.3179], ["N", "8d", 0.1595, 0.0819, 0.8185], ["H", "8d", -0.003, 0.2837, 0.4902], ["H", "8d", 0.1563, 0.2518, 0.6675], ["H", "8d", 0.2428, 0.4752, 0.9942]], "relaxed_in": "r²SCAN+rVV10", "starting_structure": "a measured one from the Crystallography Open Database"}}, "ground_state": {"method": "r²SCAN+rVV10", "program": "dft", "energy_above_hull_meV_per_atom": 160, "magnetic_order": "none"}, "notes_on_the_results": {"notes": ["Where the edges lie is less sure than the gap, since other valleys may come close.", "In HSE06, by the DFT code, at the same positions and without spin–orbit coupling, the layer's gap is 4.34 eV, direct or nearly so. The crystal's gap in HSE06 is 4.27 eV."]}, "run_times": {"this_property": ["r²SCAN+rVV10 single point, 10 runs: from 12 s (34 atoms, 12 k-points, cell with vacuum) to 22 s (68 atoms, 36 k-points) on 16 vCPUs (AMD EPYC), summing to 2.8 min.", "r²SCAN+rVV10 single point (34 atoms, 9 k-points, cell with vacuum): 23 s on 4 vCPUs (AMD EPYC).", "r²SCAN+rVV10 relaxation in a fixed cell, 7 runs: from 17 s (34 atoms, 12 k-points, cell with vacuum, 6 steps) to 46 s (68 atoms, 36 k-points, 7 steps) on 16 vCPUs (AMD EPYC), summing to 2.9 min.", "r²SCAN+rVV10 single point with band energies, 2 runs (34 atoms, 9 k-points, cell with vacuum): 14 s (bands at 8 k-points) and 21 s (bands at 24 k-points) on 16 vCPUs (AMD EPYC).", "HSE06 single point with band energies (34 atoms, 4 k-points, bands at 1 k-point, cell with vacuum): 24 s on 32 vCPUs (AMD EPYC).", "HSE06 single point (68 atoms, 16 k-points): 32 s on 32 vCPUs (AMD EPYC).", "Together these used 2.2 vCPU-hours."]}}